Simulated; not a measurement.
{"formula": "Sc3CrO6", "space_group": "R-3", "property": "the electronic and static permittivities, Born charges and optical vibrations at Γ", "method": {"name": "the dielectric response, starting from the crystal as relaxed in HSE06+D3", "program": "our DFT code", "run_in": "HSE06+D3", "as_run": ["Our DFT code calculated the response to a field and the vibrations at Γ by perturbation theory in HSE06+D3, for the relaxed crystal, in its magnetic order and averaged over that order's domains. The force constants come from a coarser k-mesh than usual, on which soft polar vibrations come out too soft."], "by_quantity": ["birefringence: HSE06+D3, of the electrons alone, at long wavelengths; in size", "refractive index: HSE06+D3, of the electrons alone, at long wavelengths"], "in_general": "Perturbation theory gives the electronic permittivity and, except in most magnets, the Born charges. Where it can't take the ground state's functional, another stands in. Harmonic vibrations give the ions' part. Against measurements, r²SCAN's electronic permittivity was typically 5% off (HSE06's 2%), at worst 31% high or 66% low, and the top frequency 3%. Across 120 crystals, r²SCAN's static permittivity was typically 4% off below 20, and 21% above. Our DFT code gives the electrons' response and force constants. A repeat uses VASP. Our own scripts take slopes where runs give only forces or Berry phases, impose symmetry and sum rules, find the modes, and apply Gonze and Lee's formulas."}, "notes": ["Our DFT code calculated the response to a field and the vibrations at Γ by perturbation theory in HSE06+D3, for the relaxed crystal, in its magnetic order and averaged over that order's domains. The force constants come from a coarser k-mesh than usual, on which soft polar vibrations come out too soft."], "values": {"electronic_permittivity": 4.13, "static_permittivity": 12.2, "refractive_index": 2.031, "birefringence": 0.017, "lowest_optical_vibration_at_Γ_in_cm⁻¹": 170, "highest_vibration_at_Γ_without_the_longitudinal_shift_in_cm⁻¹": 728, "highest_vibration_at_Γ_with_the_longitudinal_shift_in_cm⁻¹": 770}, "structure": {"cell": {"a": 8.696, "c": 10.129}, "sites": [["Sc", "18f", 0.0429, 0.2675, 0.2047], ["Cr", "3a", 0, 0, 0], ["Cr", "3b", 0, 0, 0.5], ["O", "18f", 0.0245, 0.2082, 0.4007], ["O", "18f", 0.0275, 0.1869, 0.8788]], "relaxed_in": "HSE06+D3", "starting_structure": "a calculated one from the Alexandria database"}, "notes_on_the_results": {"notes": ["Electronic permittivity ε∞, with the ions held: 4.15 in the plane of a and b and 4.08 along c, with a mean of 4.13. Well below the gap and above the vibrations, the mean gives a refractive index of 2.031, and the birefringence is 0.017, with the lower index for a field along c.", "Born charges in e, as means over directions: Sc +3.70, Cr1 +3.04 (principal values +2.72, +2.72 and +3.69), Cr2 +3.14 (principal values +2.39, +3.52 and +3.52), O1 −2.36 (principal values −3.02, −2.08 and −1.98), O2 −2.37 (principal values −2.99, −2.45 and −1.68).", "Static permittivity, with the ions free and the cell held: 12.5 in the plane of a and b and 11.5 along c, with a mean of 12.2. Of the 8.04 that the ions add to the mean, 1.59 comes from the vibration at 331 cm⁻¹ (kinetic energy 42% O, 33% Sc and 25% Cr), 1.17 from that at 421 cm⁻¹ (66% O, 18% Cr and 16% Sc) and 1.11 from that at 452 cm⁻¹ (59% O, 26% Cr and 15% Sc). The lowest vibration that adds 0.1 or more is at 256 cm⁻¹ (66% Sc, 17% O and 17% Cr), and adds 0.10. The polar vibrations' mean frequency, weighted by what each adds and taken over inverse squares, is 401 cm⁻¹.", "Optical vibrations at Γ, without the longitudinal shift, run from 170 to 728 cm⁻¹, and number 57. The lowest one's kinetic energy is 58% Sc, 29% O and 13% Cr, and the highest one's 97% O. With the field that a long polar wave brings, the highest frequency in any direction is 770 cm⁻¹, and that vibration's kinetic energy is 72% O and 20% Sc."]}, "run_times": {"this_calculation": ["Our DFT code, HSE06+D3 DFPT Γ-point phonons with their ground state (40 atoms, 2×2×2 k-mesh, spin-polarised): 2.9 h on 32 vCPUs (AMD EPYC).", "Our DFT code, HSE06 single point (40 atoms, 9 k-points, spin-polarised): 1.9 min on 16 vCPUs (Intel Xeon).", "Our DFT code, HSE06 DFPT permittivity and Born charges with their ground state (40 atoms, 9 k-points, spin-polarised): 8.4 min on 32 vCPUs (AMD EPYC).", "Together these used 97 vCPU-hours."]}}